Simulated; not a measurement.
{"formula": "MnFe14Zn", "space_group": "Cmmm", "property": "Bader charges", "method": {"name": "r²SCAN, with Bader's analysis of the density", "program": "our DFT code", "known_error": "In our tests on over 100 crystals, our DFT code's and VASP's mean charges of an element differed by 0.01 e in the median, and by about 0.3 e at most, in perchlorates, where our DFT code's match a calculation with all the electrons."}, "notes": ["Sites are numbered by element in the order of the structure's list, and are given only where an element's atoms differ by 0.05 e or more.", "A Bader charge is not an oxidation state: in a salt it's usually smaller, and in an alloy it also counts how the atoms share the space.", "Our own script averages the atoms' charges, and gives any maximum of the density on a bond between two like atoms of a non-metal or metalloid to those atoms.", "Electrons between the atoms, as in an electride, count as an atom's unless the density has a maximum there.", "The remaining notes are on the crystal's structure and ground state.", "r²SCAN puts the magnetic metals Cr, Fe and Co too low in energy beside many of their compounds, so one that has been made can seem unstable, most of all where that element is among its competing phases.", "r²SCAN can give a metal moments that are too large, or that the real one lacks, and can choose the wrong order."], "structure": {"cell": {"a": 5.788, "b": 8.178, "c": 8.111}, "sites": [["Mn", "2a", 0, 0, 0], ["Fe", "2c", 0.5, 0, 0.5], ["Fe", "2d", 0, 0, 0.5], ["Fe", "4e", 0.25, 0.25, 0], ["Fe", "4f", 0.25, 0.25, 0.5], ["Fe", "8n", 0, 0.2469, 0.2474], ["Fe", "8o", 0.2515, 0, 0.2579], ["Zn", "2b", 0.5, 0, 0]], "relaxed_in": "r²SCAN", "starting_structure": "a calculated one from the Alexandria database"}, "values": {"mean_charges_e": {"Mn": 0.26, "Fe": -0.01, "Zn": -0.13}, "charges_of_unlike_sites_e": {"Fe1": -0.03, "Fe2": -0.02, "Fe3": -0.05, "Fe4": 0.04, "Fe5": -0.01, "Fe6": 0.0}, "mean_basin_volumes_Å3": {"Mn": 11.7, "Fe": 12.0, "Zn": 12.4}}, "ground_state": {"method": "r²SCAN", "program": "our DFT code", "energy_above_hull_meV_per_atom": 55, "magnetic_order": "ferromagnetic"}, "run_times": {"this_property": ["Our DFT code, r²SCAN single point with Bader charges (16 atoms, 1,024 k-points, spin-polarised): 5.4 min on 16 vCPUs (Intel Xeon)."]}}